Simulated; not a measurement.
{"formula": "Au2Zn2Ga", "space_group": "Pmmn", "property": "orbital make-up of the electronic states", "method": {"name": "r²SCAN, with Löwdin's projections of the states", "program": "our DFT code", "known_error": "In our tests on 61 crystals, our DFT code and VASP agreed within 0.05 eV on a centre and 1 point on a share nine times in ten, but another choice of orbitals often changes a share by 10 to 60% of itself, and typically moves a centre by 0.1 eV, or by 0.3 for an early metal's d and 0.7 for a metal's p."}, "notes": ["Our DFT code projects the states on free atoms' orbitals, made orthogonal by Löwdin's method, and our own script averages over energy, so counts and shares are approximate.", "A shell's centre is the mean energy of the middle 80% of its filled states, over all its element's atoms, and its marks are the means around their 10% and 90% points. Its count includes its share of the bonds, so a formally empty shell has one too.", "In our tests against measurement (in arXiv:1505.05245 and arXiv:2007.11150), r²SCAN put the d states of Zn and Cd 1.6 to 3.2 eV too high.", "Energies are from the Fermi level, and states are counted down to −12 eV, or −17 for Zn 3d, Ga 4s and Ga 4p. A shell may have gaps between its marks, so its centre is a mean and needn't be a level. Weight in a distant band can pull a mark far out, and the centre too.", "Densities of states are of both spins, and are converged to about 5%, except beside narrow peaks and in dips. Those at the Fermi level are averaged over about 0.1 eV, so beside a steep edge they take in its tail.", "These states are calculated without spin–orbit coupling, which would split Au 5d."], "caution": "Some of these results are doubtful; see the notes after them.", "structure": {"origin_choice": 2, "cell": {"a": 4.342, "b": 4.406, "c": 9.161}, "sites": [["Au", "2a", 0.25, 0.25, 0.0268], ["Au", "2a", 0.25, 0.25, 0.657], ["Zn", "2b", 0.25, 0.75, 0.1853], ["Zn", "2b", 0.25, 0.75, 0.4998], ["Ga", "2b", 0.25, 0.75, 0.8097]], "relaxed_in": "r²SCAN", "starting_structure": "a calculated one from the Alexandria database"}, "values": {"filled_shells": {"Au 5d": {"electrons_per_atom": 9.7, "centre_eV": -5.24, "lower_mark_eV": -7.1, "upper_mark_eV": -3.9}, "Zn 3d": {"electrons_per_atom": 10.0, "centre_eV": -7.55, "lower_mark_eV": -7.9, "upper_mark_eV": -6.5}, "Ga 4s": {"electrons_per_atom": 1.5, "centre_eV": -6.48, "lower_mark_eV": -9.5, "upper_mark_eV": -1.3}, "Ga 4p": {"electrons_per_atom": 2.7, "centre_eV": -3.84, "lower_mark_eV": -7.8, "upper_mark_eV": -0.6}}, "states_at_the_fermi_level_per_eV_per_atom": 0.29, "mean_states_per_eV_per_atom_in_ranges_from_the_fermi_level": {"−1.5 to 0 eV": 0.31, "−0.3 to 0 eV": 0.29, "0 to 0.3 eV": 0.28, "0 to 1.5 eV": 0.25}, "shares_at_the_fermi_level_percent": {"Ga 4p": 32, "Au 5d": 10, "Ga 4s": 6, "Zn 3d": 1, "the rest": 51}, "states_at_the_fermi_level_per_eV_per_atom_of_its_element": {"Au 5d": 0.073, "Zn 3d": 0.007, "Ga 4s": 0.094, "Ga 4p": 0.47}}, "ground_state": {"method": "r²SCAN", "program": "our DFT code", "energy_above_hull_meV_per_atom": 40, "magnetic_order": "none"}, "notes_on_the_results": {"notes": ["Within 1.5 eV of the Fermi level the density of states, per eV and atom and averaged over about 0.1 eV, is highest (0.33) at −1.35 eV. Within 1.5 eV of the Fermi level it is lowest (0.19) at the upper end of that range.", "The rest of the states lies in shells that aren't named, such as most elements' outer s, or in no orbital, as between the atoms. At the Fermi level it is so large that the named shells are a poor description. Most metals' empty p shells aren't projected on, so their neighbours' counts and shares take in part of that weight."]}, "run_times": {"this_property": ["Our DFT code, r²SCAN single point with density of states (10 atoms, 256 k-points, 1,575-point k-mesh for the density of states): 23 s on 16 vCPUs (AMD EPYC)."]}}